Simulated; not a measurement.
{"formula": "La3ZnAlS7", "space_group": "P6_3", "property": "point defect", "of": {"defect": "Tb on La's site"}, "method": {"name": "r²SCAN supercell at one k-point, searched from several starting structures in PBEsol, corrected for its size, and set against HSE06's band edges, with the 4f electrons of Tb held in the core, as many as Tb³⁺ has", "program": "VASP 6.6.1, with our DFT code for the band edges and the permittivity, and pydefect 0.10.1 for the correction", "known_error": "This sort of defect wasn't checked systematically, but donors' levels deeper than 0.1 eV were 0.4 eV from measured ones on average, and anion vacancies' 0.6 eV; any level at which the 4f shell of Tb gains or loses an electron is missing, and so is any charge that needs one; formation energies were 0.5 eV off for Schottky and Frenkel pairs, nearly all in halides, and a like calculation of neutral oxygen vacancies was 0.8 eV off."}, "notes": ["Charges from +2 to −2 were calculated, in a supercell of 48 atoms whose images lie 10.3 Å apart. There, at one mean-value k-point, away from Γ, VASP relaxed 18 defect structures with PBEsol, and then, with r²SCAN, the best at each charge that the defect held. A relaxation stops, often at its first step in the second functional, once it is predicted to gain under 4 meV more in the first or 8 meV in the second, and that gain is counted. One that runs out of steps may have up to 50 meV left. The size correction (after Kumagai and Oba) uses a static permittivity of 14.9 to 16.4 by axis.", "An electron that might trap itself beside it wasn't sought. Only the nearest neighbours are listed, so longer bonds may be left out. HSE06 often makes so wide a gap too narrow, by a few tenths of an eV or, in the widest, by over 2 eV, so levels may lie further from one edge or both than is given, and one just inside the true gap may be missed. The edges' error also passes into the formation energies of charged states, and of those with a shallow or localised carrier.", "The remaining notes are on the crystal's structure and ground state.", "The gap in r²SCAN is typically 20 to 30% too narrow, by our tests."], "caution": "Some of these results are doubtful; see the notes after them.", "structure": {"cell": {"a": 10.277, "c": 6.118}, "sites": [["La", "6c", 0.1377, 0.3752, 0], ["Zn", "2a", 0, 0, 0.0635], ["Al", "2b", "1/3", "2/3", 0.4189], ["S", "2b", "1/3", "2/3", 0.7827], ["S", "6c", 0.0927, 0.2486, 0.5334], ["S", "6c", 0.1037, 0.5831, 0.2723]], "relaxed_in": "r²SCAN", "starting_structure": "a calculated one from the Materials Project"}, "values": {"host_band_gap_eV": 3.31, "stable_charges": [0], "further_charges_may_be_stable": true, "transition_levels": [], "formation_energy_with_fermi_level_at_valence_band_top_eV": {"+2": 0.83, "0": 0.43}, "formation_energy_with_fermi_level_in_mid_gap_eV": 0.43, "growth_for_these_energies": {"favours_the_defect": "most", "chemical_potentials_from_elements_at_0_K_eV": {"Tb": -5.62, "La": -5.81}, "in_equilibrium_with": ["the phases into which the crystal would decompose, in its place", "solid La₂S₃ from the Materials Project", "solid LaTbS₃ (structure by analogy)"]}}, "ground_state": {"method": "r²SCAN", "program": "our DFT code", "energy_above_hull_meV_per_atom": 7, "magnetic_order": "none"}, "notes_on_the_results": {"notes": ["Aligned by the mean electrostatic potential, HSE06's valence-band top lies 0.37 eV below r²SCAN's, and its conduction-band bottom 0.20 eV above r²SCAN's, whose gap is 2.73 eV with the supercell's settings. Unless it is said below, a deep level stays put while those edges move, so its depth changes by that edge's shift.", "No positive state was found to be stable in the gap (though the crossing (+2/0) lies only 0.20 eV inside the valence band).", "At a charge of 0, it has 8 S at 2.76 to 3.57 Å and 1 Zn at 3.39 Å, where La had 8 S at 2.87 to 3.46 Å and 1 Zn at 3.40 Å. At a charge of −2, it has 8 S at 2.75 to 3.18 Å and 1 Zn at 3.38 Å, where La had 8 S at 2.87 to 3.46 Å and 1 Zn at 3.40 Å.", "At a charge of +2 it or the atoms near it can rearrange, but the best such structure that was found misses being stable by 0.40 eV where it comes nearest: it has 7 S at 2.65 to 3.45 Å and 1 Zn at 3.12 Å, where La had 8 S at 2.87 to 3.46 Å and 1 Zn at 3.40 Å (of which 1 S is now 3.68 Å away), and lies 0.5 Å off the site, and one S atom has moved 1.0 Å off its site, and two S have formed a bond of 2.16 Å.", "These energies put the crystal 7 meV per atom above its competing phases of other formulas, which is within the functional's error, so it is taken as level with them, which narrows the chemical potentials' range or fixes them.", "The following capture's numbers are only for information, and aren't settled, since the energy of one of its two charges isn't. At a charge of −2 the defect can capture a hole from the valence-band top, which frees 2.89 eV. The atoms then move, by 3.0 amu^½ Å in mass-weighted distance, and give 0.47 eV to phonons, so the emission peaks at 2.42 eV. Of that relaxation, 0.06 eV is the correction for the cell's size, mostly for the ions' polarisation beyond it. The motion and its forces are only those within the cell. By the forces that set off that motion, the phonons' mean energy is 30 meV, and so the Huang–Rhys factor is 16. That makes the band 0.28 eV wide at half its height in the cold, and 0.39 eV at 300 K. The two states' parabolas cross 3.1 eV up, which is the classical barrier to capture without light. Any error in HSE06's gap passes into these energies. This capture is at the level (−1/−2), 2.89 eV above the valence-band top and 0.42 eV below the conduction-band bottom. That isn't among the levels above, since the state at a charge of −1 misses being stable by 0.02 eV where it comes nearest. In that state, with one unpaired electron and 50% of the atoms' spin on two Zn, it has 8 S at 2.76 to 3.45 Å and 1 Zn at 3.40 Å, where La had 8 S at 2.87 to 3.46 Å and 1 Zn at 3.40 Å.", "The 4f electrons of Tb are held in the core, so any band edge, level or trapping that they would bring is left out. Much of the conduction-band bottom lies on La, whose 4f levels r²SCAN misplaces, so the defect's levels are less sure than usual.", "At a charge of −2, but for the move of the conduction-band bottom to HSE06's, electrons are bound hardly more deeply than in the perfect crystal, if at all, and may lie on the host. So that charge isn't counted. Whether a charge more negative than 0 is stable isn't known, since that turns on an energy that this method can't give.", "These numbers aren't settled, and are only for information. With the Fermi level at the valence-band top, the formation energy came out at 3.37 eV at a charge of −1 and 6.25 eV at −2. Counted from the valence-band top, the runs put the level (0/−2) at 2.91 eV.", "The remaining notes are on the crystal's structure and ground state.", "The crystal's relaxation moved far from the starting structure."]}, "run_times": {"this_property": ["Our DFT code, r²SCAN single point (24 atoms, 36 k-points): 20 s on 4 vCPUs (AMD EPYC).", "Our DFT code, HSE06 single point with band energies (24 atoms, 36 k-points, bands at 4 k-points): 4.5 min on 32 vCPUs (AMD EPYC).", "Our DFT code, r²SCAN single point with band energies (24 atoms, 45 k-points, bands at 4 k-points): 27 s on 4 vCPUs (AMD EPYC).", "Our DFT code, r²SCAN DFPT Γ-point phonons, permittivity and Born charges with their ground state (24 atoms, 45 k-points, further k-points of its own for the field's response): 2.3 min on 16 vCPUs (AMD EPYC).", "pydefect, finite-size charge corrections, 26 runs: 2 to 6 s each on 4 vCPUs (AMD EPYC), summing to 82 s.", "Its runs, timed or not, include those on the perfect crystal, and any on an element, but not those behind its hull of competing phases."]}}